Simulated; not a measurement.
{"film": "amorphous HfSiO₄", "guest": "Sn", "charge": "+2", "method": "Plane-wave PAW DFT in our DFT code, at Γ, in fixed periodic cells with one added atom of the guest. Many starts were proposed by a learned potential, and r²SCAN found every structure here, with a cutoff of 330 eV, coarse grids and a held total spin. Energies are single points at those structures, with a free spin and the program's search for lower electronic states, in r²SCAN, r²SCAN+rVV10 and PBEsol at 570 eV, and in HSE06 and DD-PBE0 at 510 eV. (The cutoffs are smooth, and the program's warnings quote their upper ends, 10% higher.) Another method may prefer another site, spin or path than r²SCAN's. DD-PBE0 is PBE0 with 1/ε∞ of exact exchange, here 0.33. A full shell with a wide gap was tested for a magnetic state only in r²SCAN. There is no spin–orbit coupling, and no thermal or zero-point term. A cell's highest filled and lowest empty Kohn–Sham levels are given where they lie at the guest, shifted for its images, which can put them outside the gap.", "cells": "The film is modelled by 6 periodic cells, with no surface, which were chosen from 8 for a low energy, a wide gap and few dangling bonds. First the learned potential PET-MAD-S 1.6 quenched them from the melt at a median rate of about 70 K/ps, with springs to keep hot anions from pairing. r²SCAN, in an earlier build of our DFT code, then aged each by keeping whichever of over 100 local disturbances lowered it, and r²SCAN+rVV10 relaxed it to zero stress. This record uses 3 of them.", "check_against_measurements": "This film and charge haven't been checked. In the method's main check, which it missed, singly charged ions' barriers in SiO₂ and As₂Se₃ were about a quarter too low. Six looser comparisons were from 56% too low to 31% too high, and four disputed or doubtful measurements were missed by factors of 2 to 9.", "known_errors": "Cells' barriers scatter by a median 21% of their mean. A missed chain leaves a barrier too high, and a missed site too low. Searched twice as hard from another seed, 11 barriers under 2.8 eV moved by a mean of 7% (37% at worst). Higher ones are usually too high: 11 moved by a mean of 12% (39% at worst), mostly downwards. The RPA, at r²SCAN's structures, differed from 113 full shells' barriers by a mean of 4%, and VASP's r²SCAN from 14 barriers by 1%. In cells four times as large, 9 barriers at charge +1 moved by a mean of 1.4%, and 3 other saddles weren't found again. Real films have rarer and deeper traps, and other defects, than a few small cells do.", "film_alone": {"atoms_in_a_cell": {"Hf": 18, "O": 72, "Si": 18}, "density_g_per_cm3": 5.52, "r²SCAN_permittivity_at_Γ_as_a_median_of_three_cells": {"static": 8.7, "optical": 3.03}, "gap_at_Γ_eV": {"r²SCAN": 4.81, "r²SCAN+rVV10": 4.77, "PBEsol": 4.25, "HSE06": 5.96, "DD-PBE0": 7.52}}, "definitions": "A cell's barrier is the highest top on the lowest chain of hops found that takes the guest from its lowest site to a site at least 10 Å away, and counts from the lowest site. The search, in r²SCAN, pulled the guest from the low sites in many directions, ran elastic bands between some of them, converged the saddles that mattered, and relaxed to both sides of each. The other methods were run only at the first site and r²SCAN's one or two highest tops, so they can miss their own highest. It's that atom's own barrier, with no field and no other defect. The charge is the whole cell's, and the barrier has no correction for its images. The film's strain energy is that of its atoms as they stand, with the guest taken away, over the untouched film. Its lasting change compares the last site with the first, each emptied and relaxed. Two of the film's atoms count as bonded up to 0.33 Å over their covalent radii's sum, unless both are Si, Ge, B or P and they share two or more N, O or C neighbours. A bond is listed as broken or made only if their distance also changes by over 0.5 Å, and a metal's contacts with metals, Si or Ge aren't listed.", "this_charge's_mean_energy_over_the_stablest_at_mid-gap_eV": {"r²SCAN": 0.0, "HSE06": 0.0}, "methods_spread_percent_of_r²SCAN's": 13, "methods_agree_on_the_cells'_order": true, "rates": {"about": "log₁₀ of the rate a second of such a move, from each method's mean barrier, with an assumed prefactor of 10¹³ a second, no field, and the film and the charge unchanged. An error of 0.2 eV is 1.5 powers of ten at 400 °C.", "100 °C": {"r²SCAN": -25.6, "r²SCAN+rVV10": -25.4, "PBEsol": -22.8, "HSE06": -26.8, "DD-PBE0": -27.8, "r²SCAN's_slowest_and_fastest_cells": [-28.1, -21.5]}, "400 °C": {"r²SCAN": -8.4, "r²SCAN+rVV10": -8.3, "PBEsol": -6.8, "HSE06": -9.1, "DD-PBE0": -9.6, "r²SCAN's_slowest_and_fastest_cells": [-9.8, -6.1]}}, "by_cell": {"cell 1": {"search": "5 paths that a learned potential proposed, 328 pulls (4 of them drawing together atoms of the film that had lost a bond) and 5 bands met 84 sites and 21 converged saddles, in 11,768 force calls, of which the last 7,392 gained little or nothing.", "r²SCAN": {"lowest_site": {"film's_bonds_changed": {"broken": {"Hf–O": 2}, "made": {"Hf–O": 2}}, "neighbours_Å": "O 2.17, O 2.34, O 2.36, O 2.60", "guest's_Bader_charge_e": 1.56, "cell's_moment_μB": 0, "highest_filled_level": {"over_the_film's_valence_edge_eV": -0.19, "share_on_the_guest": 0.37}, "film's_strain_energy_eV": 1.71, "atoms_within_3.6_Å_of_the_guest_xyz": "O 1.95 -0.79 -0.53; O 0.34 -1.98 1.20; O 0.45 1.09 2.04; O -0.10 -0.08 -2.59; O -2.60 -0.81 0.14; O 1.17 2.64 -0.97; O -2.36 0.95 -1.83; Si -0.56 2.44 2.27; Si -1.25 1.01 -2.99; Hf 2.40 -2.33 0.83; Si 3.20 -0.03 -1.30; Si 1.74 0.56 2.94; O 2.65 -0.63 2.20; O -2.08 2.19 1.78; Si -3.39 -0.02 -1.06"}, "highest_top": {"distance_from_the_lowest_site_Å": 6.2, "film's_bonds_changed_since_then": {"broken": {"Hf–O": 1}, "made": {"Hf–O": 1}}, "neighbours_Å": "O 2.26, O 2.28, O 2.31, O 2.34", "guest's_Bader_charge_e": 1.49, "cell's_moment_μB": 0, "highest_filled_level": {"over_the_film's_valence_edge_eV": 0.09, "share_on_the_guest": 0.35}, "lowest_empty_level": {"over_the_film's_valence_edge_eV": 3.2, "share_on_the_guest": 0.43}, "film's_strain_energy_eV": 2.34, "atoms_within_3.6_Å_of_the_guest_xyz": "O -0.87 1.75 -1.13; O 1.47 -0.27 -1.72; O 0.03 -2.15 -0.86; O 0.29 -0.10 2.32; O -0.03 2.28 1.37; Si 0.57 -1.54 -2.28; O -0.42 -2.44 1.73; Si -0.50 2.97 -0.06; Si 0.72 1.45 2.56; Si -0.93 -1.19 2.65; O -0.79 -0.81 -2.88; O -2.34 -0.63 2.07; Si -0.64 -3.14 0.27; O 2.75 1.81 -0.23; Hf -2.01 0.88 -2.60; O 2.33 1.44 2.34"}, "hops": [{"top_eV": 1.79, "neighbours_at_the_top_Å": "O 2.14, O 2.52, O 2.56, O 2.59", "next_site_eV": 0.58, "neighbours_there_Å": "O 2.14, O 2.24, O 2.35", "guest_moves_Å": 6.1, "film's_largest_move_Å": 1.0, "lesser_sites_passed": 7}, {"top_eV": 1.65, "top_is": "the highest point of a pull or a band, as no saddle converged", "neighbours_at_the_top_Å": "O 2.13, O 2.18, O 2.40, O 2.55, O 2.61", "next_site_eV": 0.6, "neighbours_there_Å": "O 2.16, O 2.24, O 2.41, O 2.61", "guest_moves_Å": 0.2, "film's_largest_move_Å": 0.8}, {"top_eV": 1.87, "neighbours_at_the_top_Å": "O 2.27, O 2.28, O 2.51, O 2.52, O 2.65", "next_site_eV": 0.2, "neighbours_there_Å": "O 2.21, O 2.25, O 2.45", "guest_moves_Å": 4.5, "film's_largest_move_Å": 0.5}, {"top_eV": 1.92, "neighbours_at_the_top_Å": "O 2.32, O 2.36, O 2.50", "next_site_eV": 0.78, "neighbours_there_Å": "O 2.29, O 2.34, O 2.41, O 2.58, O 2.62, O 2.62", "guest_moves_Å": 5.1, "film's_largest_move_Å": 1.0, "lesser_sites_passed": 4}, {"top_eV": 2.99, "neighbours_at_the_top_Å": "O 2.26, O 2.28, O 2.31, O 2.34", "next_site_eV": 0.66, "neighbours_there_Å": "O 2.14, O 2.28, O 2.28", "guest_moves_Å": 5.3, "film's_largest_move_Å": 1.0, "lesser_sites_passed": 3}, {"top_eV": 1.79, "neighbours_at_the_top_Å": "O 2.14, O 2.52, O 2.56, O 2.59", "next_site_eV": 0.0, "neighbours_there_Å": "O 2.17, O 2.34, O 2.36, O 2.60", "guest_moves_Å": 5.7, "film's_largest_move_Å": 1.1, "lesser_sites_passed": 5}], "film's_bonds_changed_at_the_end": "none", "lasting_change_in_the_film_eV": 0.0}}, "cell 2": {"search": "8 paths that a learned potential proposed, 457 pulls and 10 bands met 91 sites and 40 converged saddles, in 13,727 force calls, of which the last 3,840 gained little or nothing. It had gone on from a lower site that was found after it first ended.", "r²SCAN": {"lowest_site": {"film's_bonds_changed": {"broken": {"Hf–O": 5}, "made": {"Hf–O": 3}}, "neighbours_Å": "O 2.15, O 2.32, O 2.35, O 2.56", "guest's_Bader_charge_e": 1.53, "cell's_moment_μB": 0, "highest_filled_level": {"over_the_film's_valence_edge_eV": 0.02, "share_on_the_guest": 0.42}, "film's_strain_energy_eV": 2.44, "atoms_within_3.6_Å_of_the_guest_xyz": "O -1.49 -1.29 -0.87; O -0.24 -1.83 1.41; O 1.15 -1.82 -0.96; O -1.90 1.38 -1.03; O -1.58 1.29 1.94; O 2.42 1.57 0.76; O 1.64 -0.15 2.60; Hf -0.40 -3.05 -0.17; O 1.06 2.73 -1.05; Si 2.04 1.34 2.30; Hf -3.01 -0.26 -1.54; Si 1.07 -2.27 -2.50"}, "highest_top": {"distance_from_the_lowest_site_Å": 9.6, "film's_bonds_changed_since_then": {"made": {"Hf–O": 1}}, "neighbours_Å": "O 2.13, O 2.14, O 2.64, Hf 3.06", "guest's_Bader_charge_e": 1.47, "cell's_moment_μB": 0, "highest_filled_level": {"over_the_film's_valence_edge_eV": -0.5, "share_on_the_guest": 0.3}, "lowest_empty_level": {"over_the_film's_valence_edge_eV": 3.54, "share_on_the_guest": 0.32}, "film's_strain_energy_eV": 3.32, "atoms_within_3.6_Å_of_the_guest_xyz": "O -0.40 2.08 -0.26; O 0.81 0.75 1.83; O -2.41 -0.66 -0.85; O -1.79 0.59 1.97; O -0.52 -2.48 -1.19; O 2.46 -1.50 0.55; Hf -0.49 2.20 1.90; O 0.42 -2.06 2.13; Hf 0.72 -2.95 0.32; O -0.51 1.37 -2.84; Si -0.78 2.58 -1.79; Si -1.94 -1.94 -1.72; O 3.16 0.85 -0.55"}, "hops": [{"top_eV": 1.41, "neighbours_at_the_top_Å": "O 2.10, O 2.17, O 2.44, O 2.60", "next_site_eV": 0.48, "neighbours_there_Å": "O 2.17, O 2.22, O 2.54", "guest_moves_Å": 3.9, "film's_largest_move_Å": 0.7, "lesser_sites_passed": 1}, {"top_eV": 1.9, "neighbours_at_the_top_Å": "O 2.23, O 2.33, O 2.49, O 2.62", "next_site_eV": 1.53, "neighbours_there_Å": "O 2.20, O 2.27, O 2.53", "guest_moves_Å": 4.1, "film's_largest_move_Å": 0.8, "lesser_sites_passed": 1}, {"top_eV": 1.78, "neighbours_at_the_top_Å": "O 2.27, O 2.31", "next_site_eV": 1.45, "neighbours_there_Å": "O 2.20, O 2.24, O 2.44, O 2.48", "guest_moves_Å": 2.7, "film's_largest_move_Å": 1.1, "lesser_sites_passed": 2}, {"top_eV": 2.52, "neighbours_at_the_top_Å": "O 2.02, O 2.15, O 2.39, O 2.59, Hf 2.87", "next_site_eV": 2.33, "neighbours_there_Å": "O 2.12, O 2.21, O 2.23, O 2.39, Hf 2.91", "guest_moves_Å": 2.7, "film's_largest_move_Å": 0.8}, {"top_eV": 2.56, "neighbours_at_the_top_Å": "O 2.13, O 2.14, O 2.64, Hf 3.06", "next_site_eV": 1.92, "neighbours_there_Å": "O 2.16, O 2.20, O 2.56", "guest_moves_Å": 1.8, "film's_largest_move_Å": 0.6}], "film's_bonds_changed_at_the_end": "none", "lasting_change_in_the_film_eV": 0.0}}, "cell 3": {"search": "5 paths that a learned potential proposed, 255 pulls and 8 bands met 43 sites and 12 converged saddles, in 7,916 force calls, of which the last 4,841 gained little or nothing.", "r²SCAN": {"lowest_site": {"film's_bonds_changed": "none", "neighbours_Å": "O 2.26, O 2.27, O 2.29, O 2.47", "guest's_Bader_charge_e": 1.51, "cell's_moment_μB": 0, "highest_filled_level": {"over_the_film's_valence_edge_eV": 0.08, "share_on_the_guest": 0.4}, "film's_strain_energy_eV": 2.15, "atoms_within_3.6_Å_of_the_guest_xyz": "O 0.72 -1.23 -1.75; O -0.38 1.30 -1.82; O -1.76 -1.33 -0.63; O 1.23 2.12 0.29; O 0.30 -2.24 1.87; O -2.91 0.73 0.54; O 3.03 0.35 1.08; Si -3.20 -0.67 -0.23; O 2.50 -2.15 0.51; Hf 0.09 3.20 -0.96; Hf -0.82 -2.53 -2.06; Si 2.78 1.92 0.70; O -1.02 0.41 3.28; Hf 0.22 0.34 -3.46; O 2.18 0.63 -2.73"}, "highest_top": {"distance_from_the_lowest_site_Å": 1.9, "film's_bonds_changed_since_then": {"broken": {"Hf–O": 1}, "made": {"Hf–O": 2}}, "neighbours_Å": "O 2.04, O 2.17, O 2.50", "guest's_Bader_charge_e": 1.41, "cell's_moment_μB": 0, "highest_filled_level": {"over_the_film's_valence_edge_eV": -0.17, "share_on_the_guest": 0.36}, "lowest_empty_level": {"over_the_film's_valence_edge_eV": 2.59, "share_on_the_guest": 0.43}, "film's_strain_energy_eV": 4.49, "atoms_within_3.6_Å_of_the_guest_xyz": "O -1.32 1.23 -0.94; O 1.35 0.36 -1.65; O 1.46 -0.30 2.01; Hf 0.40 -1.08 -2.74; Si -2.56 1.55 0.01; O 1.19 -2.46 -1.56; O -1.61 -1.08 -2.49; O -3.16 0.21 0.69; Si 2.69 -1.26 1.53; Hf 0.16 0.30 3.40; O 3.45 -0.45 0.35; O 2.18 -2.64 0.88; O -1.41 -0.81 3.16"}, "hops": [{"neighbours_at_the_top_Å": "O 2.04, O 2.17, O 2.50", "next_site_eV": 0.11, "neighbours_there_Å": "O 2.11, O 2.18, O 2.30", "guest_moves_Å": 4.5, "film's_largest_move_Å": 0.6}, {"top_eV": 2.02, "neighbours_at_the_top_Å": "O 2.15, O 2.30, O 2.40, O 2.50", "next_site_eV": 0.2, "neighbours_there_Å": "O 2.15, O 2.23, O 2.27", "guest_moves_Å": 5.3, "film's_largest_move_Å": 0.5, "lesser_sites_passed": 2}, {"top_eV": 0.75, "neighbours_at_the_top_Å": "O 2.10, O 2.18, O 2.61", "next_site_eV": 0.26, "neighbours_there_Å": "O 2.16, O 2.18, O 2.56", "guest_moves_Å": 2.0, "film's_largest_move_Å": 0.2}], "film's_bonds_changed_at_the_end": {"broken": {"Hf–O": 1}}, "lasting_change_in_the_film_eV": 0.0}}}, "doubts": ["Some of these results are doubtful; see the notes after them."], "notes_on_the_results": {"doubts": ["In cell 2 a clearly lower chain goes 9.5 Å, so the barrier depends much on the distance that is asked.", "In cell 3 a clearly lower chain also goes 10 Å, but was followed only as far as a shallow site, so the barrier may be too high."]}, "run_times": ["further relaxations at one charge, in r²SCAN at the searches' cutoff, in our DFT code, 3 runs (109 atoms): 61 to 79 s each on one H100.", "a stretch of the search for hops, in r²SCAN at the searches' cutoff, in our DFT code, 7 runs (109 atoms): 353 to 982 s each on one H100.", "searches for saddles and their ends with a learned potential, and not DFT, 6 runs (109 atoms): 392 to 469 s each on one shared H100.", "saddles from proposed paths, in r²SCAN at the searches' cutoff, in our DFT code, 3 runs (109 atoms): 41 to 78 s each on one H100.", "single points in r²SCAN, with the search for lower states, in our DFT code, 11 runs (108 to 109 atoms): 109 to 982 s each on 8 vCPUs (AMD EPYC 9755).", "single points in r²SCAN, then r²SCAN+rVV10, then PBEsol, with the search for lower states, in our DFT code, 7 runs (109 atoms): 161 to 308 s each on 8 vCPUs (AMD EPYC 9755).", "single points in HSE06, then DD-PBE0, with the search for lower states, in our DFT code, 7 runs (109 atoms): 17 to 22 s each on one H100.", "relaxations of the film with the guest taken out, in r²SCAN at the searches' cutoff, in our DFT code, 4 runs (108 atoms): 176 to 293 s each on 4 vCPUs (AMD EPYC 9755).", "bands that could complete a lower chain, in r²SCAN at the searches' cutoff, in our DFT code (109 atoms): 23 s on one H100."]}